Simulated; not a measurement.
{"formula": "TaAl3", "space_group": "I4/mmm", "property": "phonon spectrum", "method": {"name": "harmonic phonons by finite displacements in r²SCAN", "program": "The DFT code for the forces and phonopy 4.13 for the interpolation, with our own scripts for the force constants and sums", "known_error": "In our tests on crystals that r²SCAN makes metals without moments, the entropy at 298 K was typically 2% from the measured one and at worst 13% too low (13 crystals), the highest optical frequency at Γ, without any longitudinal shift, typically 4% and at worst 14% (14), and the zone's boundary wasn't tested."}, "notes": ["The force constants are from frozen waves at 10 distinct wavevectors, on a superlattice that is at least 10 Å across.", "The electrons are smeared by 0.15 eV, which weakens any anomaly that comes from the Fermi surface.", "The sums over the modes are given whether or not the crystal survives to each temperature, and leave out anharmonicity, thermal expansion and the electrons' part.", "The k-points can move a metal's low modes far: in our tests a denser mesh raised one by half in one metal, and made a large imaginary one real in another.", "An instability that the Fermi surface causes between the calculated wavevectors could be missed, as could a weak one to a uniform strain.", "The Debye temperature is that of a Debye spectrum with the same mean frequency, and can lie far from the usual one, which rests on the sound waves.", "The dispersion's lines are in the reciprocal axes of the conventional cell, and run from Γ up to the wave that doubles the primitive cell. A point with * is interpolated, which is least sure for the lowest branches, and can make a real mode imaginary.", "Wavevectors q are in the reciprocal axes of the conventional cell.", "The values leave out spin–orbit coupling."], "caution": "Some of these results are doubtful; see the notes after them.", "structure": {"cell": {"a": 3.836, "c": 8.504}, "sites": [["Ta", "2a", 0, 0, 0], ["Al", "2b", 0, 0, 0.5], ["Al", "4d", 0, 0.5, 0.25]], "relaxed_in": "r²SCAN", "starting_structure": "a measured one from the Crystallography Open Database"}, "values": {"has_imaginary_modes": false, "highest_frequency_cm-1": 404, "optical_frequencies_at_gamma_cm-1": [165, 217, 217, 295, 317, 342, 342, 369, 369], "frequencies_at_zone_boundary_cm-1": {"q = (0, 0, 1)": [113, 113, 169, 199, 199, 214, 288, 325, 329, 329, 369, 369], "q = (1/2, 1/2, 0)": [129, 146, 151, 172, 187, 187, 277, 291, 355, 370, 390, 404], "q = (1/2, 0, 1/2)": [133, 144, 167, 171, 275, 284, 291, 297, 306, 336, 344, 380]}, "dispersion_cm-1": {"(ζ, 0, 0)": {"ζ = 0": [0, 0, 0, 165, 217, 217, 295, 317, 342, 342, 369, 369], "ζ = 1/4*": [82, 93, 119, 165, 240, 256, 289, 306, 335, 348, 361, 364], "ζ = 1/2": [137, 144, 162, 168, 273, 282, 289, 294, 316, 334, 340, 384], "ζ = 3/4*": [129, 139, 158, 182, 231, 261, 298, 301, 311, 339, 358, 380], "ζ = 1": [113, 113, 169, 199, 199, 214, 288, 325, 329, 329, 369, 369]}, "(ζ, ζ, 0)": {"ζ = 0": [0, 0, 0, 165, 217, 217, 295, 317, 342, 342, 369, 369], "ζ = 1/8*": [51, 60, 99, 165, 213, 254, 292, 311, 343, 349, 349, 375], "ζ = 1/4": [92, 110, 160, 165, 204, 285, 294, 301, 328, 344, 360, 384], "ζ = 3/8*": [119, 140, 165, 168, 192, 224, 280, 294, 348, 368, 385, 389], "ζ = 1/2": [129, 146, 151, 172, 187, 187, 277, 291, 355, 370, 390, 404]}, "(0, 0, ζ)": {"ζ = 0": [0, 0, 0, 165, 217, 217, 295, 317, 342, 342, 369, 369], "ζ = 1/4*": [40, 40, 65, 183, 215, 215, 295, 324, 340, 340, 369, 369], "ζ = 1/2": [75, 75, 118, 207, 210, 210, 294, 335, 336, 336, 369, 369], "ζ = 3/4*": [102, 102, 155, 203, 203, 214, 290, 331, 331, 332, 369, 369], "ζ = 1": [113, 113, 169, 199, 199, 214, 288, 325, 329, 329, 369, 369]}}, "density_of_states": {"bin_width_cm-1": 25, "percent_of_modes": [0, 0, 1, 2, 5, 11, 12, 5, 5, 4, 3, 16, 7, 10, 12, 7, 0]}, "mean_frequency_cm-1": 255, "mean_frequency_by_element_cm-1": {"Ta": 148, "Al": 291}, "debye_temperature_of_the_mean_frequency_K": 490, "widest_gap_cm-1": 0, "zero_point_energy_meV_per_atom": 47.5, "vibrational_free_energy_meV_per_atom": {"50 K": 47, "100 K": 46, "200 K": 35, "298 K": 15, "600 K": -86, "1000 K": -278}, "vibrational_entropy_J_per_K_mol_atoms": {"50 K": 1.0, "100 K": 5.2, "200 K": 15.3, "298 K": 23.4, "600 K": 39.6, "1000 K": 52.1}, "isochoric_heat_capacity_J_per_K_mol_atoms": {"50 K": 2.8, "100 K": 10.0, "200 K": 18.7, "298 K": 21.8, "600 K": 24.1, "1000 K": 24.6}, "isochoric_specific_heat_at_298_K_J_per_g_K": 0.332, "mean_on_site_force_constant_N_per_m": {"Ta": 260, "Al": 143}, "rms_displacement_along_one_axis_at_298_K_Å": {"Ta": 0.05, "Al": 0.071}, "rms_displacement_along_one_axis_at_0_K_Å": {"Ta": 0.026, "Al": 0.049}, "rms_displacement_by_axis_at_298_K_Å": {"Ta": {"c": 0.05, "perpendicular to c": 0.051}, "Al": {"c": 0.077, "perpendicular to c": 0.067}}}, "ground_state": {"method": "r²SCAN", "program": "dft", "energy_above_hull_meV_per_atom": 0, "magnetic_order": "none"}, "notes_on_the_results": {"notes": ["The zone's boundary is listed only where a wave doubles the cell. The softest mode there has 90% of its kinetic energy on Ta and 10% on Al, and moves the atoms mostly perpendicular to c. Ta moves furthest.", "The spectrum has no gap wider than 6 cm⁻¹.", "It's calculated as a metal, without LO–TO splitting, so if the real crystal has a gap, the top of each band of modes may be too low."]}, "run_times": {"this_property": ["r²SCAN single point (4 atoms, 2,304 k-points): 8 s on 4 vCPUs (Intel Xeon).", "r²SCAN single point, 28 runs: from 7 s (4 atoms, 2,304 k-points) to 61 s (16 atoms, 576 k-points) on 16 vCPUs, summing to 13 min.", "phonopy, phonon spectrum and thermal properties from given force constants (4 atoms): 1 s on 4 vCPUs (Intel Xeon).", "phonopy, phonon density of states from given force constants (4 atoms): 1 s on 4 vCPUs (Intel Xeon).", "phonopy, phonon dispersion from given force constants (4 atoms): 1 s on 4 vCPUs (Intel Xeon).", "Together these used 3.5 vCPU-hours."]}}